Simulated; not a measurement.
{"formula": "NbV6W", "space_group": "Amm2", "property": "relaxed structure and formation energy", "method": {"name": "r²SCAN", "program": "dft", "known_error": "On magnetic metals in our tests, it missed measured formation enthalpies by 0.08 eV per atom and volumes by 2% on average. Its competing phases and elements may have used any of our builds. Put on one zero, their energies agreed within 0.13 meV per atom in nine of ten, but about one magnetic run in fifty ended in another state."}, "notes": ["A learned potential took the relaxation's first steps, and DFT finished it. No distortion of lower symmetry was looked for, except any that an order of spins or orbitals brings, so the crystal may be unstable against one.", "The values with spin–orbit coupling rest on a further run, with no atom moved and the spins started along c. All the others leave it out.", "The hull is built from a list of measured and predicted phases of these elements, in the same method. Most of those were relaxed by a learned potential and then loosely by DFT, which in a few left the potential's cell as it was.", "In our tests the cohesive energies of 22 transition metals missed by 0.4 eV per atom on average, and a compound carries its elements' errors in proportion.", "The states at the Fermi level are averaged over about 0.1 eV.", "A label such as V1 counts that element's sites, in the structure's order.", "The formation energy is relative to bcc Nb, bcc V and bcc W.", "Our list of phases has no other structure of this formula, so none was compared.", "r²SCAN can give a metal moments that are too large, or that the real one lacks, and can choose the wrong order."], "values": {"formation_energy_eV_per_atom": 0.005, "energy_above_hull_meV_per_atom": 66, "cohesive_energy_eV_per_atom": 5.3, "band_gap_eV": 0.0, "states_at_fermi_level_per_eV_per_atom": 1.27, "unenhanced_sommerfeld_coefficient_mJ_per_K2_per_mol_of_atoms": 3.0, "density_g_per_cm3": 8.46, "volume_Å3_per_atom": 14.29, "magnetic_order": "antiferromagnetic", "kind_of_order_is_decided_in_this_method": true, "net_moment_μB_per_formula_unit": 0.0, "formation_energy_with_spin_orbit_eV_per_atom": 0.008, "band_gap_with_spin_orbit_eV": 0.0, "states_at_fermi_level_with_spin_orbit_per_eV_per_atom": 1.28, "dimensions_of_bonding": 3, "is_polar": true, "nearest_neighbours_Å": {"V–V": 2.58, "V–W": 2.61, "Nb–V": 2.63}, "neighbours": {"Nb": "12 V (8 at 2.63 to 2.67 and 4 at 3.07 Å) and 2 W at 3.10 Å", "V1": "10 V at 2.60 to 2.99 Å, 2 W at 3.06 Å and 2 Nb at 3.07 Å", "V2": "10 V at 2.58 to 2.99 Å, 2 W at 3.07 Å and 2 Nb at 3.07 Å", "V3": "10 V (4 at 2.60 to 2.68 and 6 at 3.04 to 3.08 Å), 2 Nb at 2.63 and 2.66 Å and 2 W at 2.65 Å", "V4": "10 V at 2.58 to 3.11 Å, 2 W at 2.61 and 2.67 Å and 2 Nb at 2.67 Å", "W": "12 V (8 at 2.61 to 2.67 and 4 at 3.06 to 3.07 Å) and 2 Nb at 3.10 Å"}, "lowest_mixture_of_other_formulas": [{"formula": "NbV4W", "space_group": "F-43m", "share_of_atoms": 0.614, "formation_energy_eV_per_atom": -0.08, "structure_is_from": "OQMD"}, {"formula": "V13W", "space_group": "P2/m", "share_of_atoms": 0.318, "formation_energy_eV_per_atom": -0.022, "structure_is_from": "our own calculations"}, {"formula": "NbV2", "space_group": "P6_3/mmc", "share_of_atoms": 0.068, "formation_energy_eV_per_atom": -0.063, "structure_is_by_analogy": true}], "energy_above_that_mixture_meV_per_atom": 66}, "structure": {"cell": {"a": 4.329, "b": 6.129, "c": 8.616}, "sites": [["Nb", "2a", 0, 0, 0], ["V", "2a", 0, 0, 0.4912], ["V", "2b", 0.5, 0, 0.2523], ["V", "4d", 0, 0.2513, 0.2475], ["V", "4e", 0.5, 0.2462, 0.4947], ["W", "2b", 0.5, 0, 0.7424]], "relaxed_in": "r²SCAN", "before_relaxation": {"source": "a calculated one from the Alexandria database", "space_group": "Amm2", "cell": {"a": 4.322, "b": 6.153, "c": 8.702}, "sites": [["Nb", "2a", 0, 0, 0], ["V", "2a", 0, 0, 0.4928], ["V", "2b", 0.5, 0, 0.2514], ["V", "4d", 0, 0.2489, 0.2479], ["V", "4e", 0.5, 0.2435, 0.4952], ["W", "2b", 0.5, 0, 0.7434]]}}, "run_times": {"relaxation_and_ground_state": ["The learned potential PET-OMat, first guess at the structure, which DFT may not use (8 atoms): 9 s on 4 vCPUs (AMD EPYC).", "r²SCAN single point, 24 runs: from 7 s (8 atoms, 256 k-points, light settings) to 2.3 min (16 atoms, 128 k-points, spin-polarised, light settings) on 4 vCPUs, summing to 25 min.", "r²SCAN single point, 12 runs (spin-polarised): from 13 s (8 atoms, 768 k-points) to 62 s (16 atoms, 144 k-points, light settings) on 16 vCPUs, summing to 6.5 min.", "r²SCAN relaxation, 4 runs (spin-polarised): from 22 s (8 atoms, 360 k-points, 7 steps) to 47 s (16 atoms, 180 k-points, 6 steps) on 16 vCPUs, summing to 2.2 min.", "r²SCAN single point, 6 runs (8 atoms, spin-polarised): from 94 s (90 k-points) to 8.8 min (256 k-points, light settings) on 4 vCPUs, summing to 30 min.", "r²SCAN single point with band energies (16 atoms, 384 k-points, bands at 192 k-points, spin-polarised): 85 s on 16 vCPUs (Intel Xeon).", "r²SCAN single point with density of states (16 atoms, 108 k-points, 864-point k-mesh for the density of states, spin-polarised): 39 s on 16 vCPUs (AMD EPYC).", "r²SCAN+SOC single point with density of states (16 atoms, 108 k-points, 864-point k-mesh for the density of states): 82 s on 16 vCPUs (AMD EPYC).", "Together these used 6.9 vCPU-hours."]}}